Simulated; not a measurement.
{"formula": "CaCuPdF6", "space_group": "P4_2nm", "property": "electric field gradients and quadrupole couplings", "method": {"name": "r²SCAN+U (U = 3 eV on Cu)", "program": "dft", "known_error": "In our tests on 74 crystals, none a known magnet or with a U, 83 quadrupole couplings lay typically 10% from the measured ones, but small ones can be far off, and in four salts with nearly degenerate d orbitals Fe's Mössbauer splittings were mostly 1.6 to 3 times too large."}, "notes": ["The gradients are for atoms at rest. Vzz is the tensor's principal value of largest size. A coupling is the size of eQVzz/h, for the isotope's tabulated quadrupole moment Q (Stone, IAEA, INDC(NDS)-0833, 2021). A site's number counts its element's sites in the structure's order.", "The gradients are those of the magnetic state, whose order, uneven filling of the orbitals or slight distortion can give a site a gradient or an asymmetry that the structure's symmetry forbids. Where it makes a site's atoms differ, the largest is given. An NQR line leaves out the hyperfine field of that order, which would split it.", "The remaining notes are on the crystal's structure and ground state.", "r²SCAN+U can choose the wrong magnetic order, or give one to a crystal that really has none.", "Where Cu is beyond divalent, the gap and the moments can be false: r²SCAN with a U gave both to LaCuO₃, whose films are paramagnetic metals (Wang et al., arXiv:2504.07369, 2025)."], "caution": "Some of these results are doubtful; see the notes after them.", "structure": {"cell": {"a": 4.915, "c": 10.122}, "sites": [["Ca", "2a", 0, 0, 0], ["Cu", "2a", 0, 0, 0.334], ["Pd", "2a", 0, 0, 0.6704], ["F", "4c", 0.1842, 0.1842, 0.4971], ["F", "4c", 0.1935, 0.1935, 0.1777], ["F", "4c", 0.2223, 0.2223, 0.8316]], "relaxed_in": "r²SCAN+U (U = 3 eV on Cu)", "starting_structure": "a calculated one from the Alexandria database"}, "values": {"sites": {"Ca": {"Vzz_1e21_V_per_m2": 2.48, "asymmetry": 0.78, "isotope": "43Ca", "quadrupole_coupling_size_MHz": 2.44, "highest_NQR_line_MHz": 0.49}, "Cu": {"Vzz_1e21_V_per_m2": 29.5, "asymmetry": 0.24, "Vzz_axis": "at right angles to c (towards a neighbouring F)", "isotope": "63Cu", "quadrupole_coupling_size_MHz": 157, "highest_NQR_line_MHz": 79.3}, "Pd": {"Vzz_1e21_V_per_m2": null}, "F1": {"Vzz_1e21_V_per_m2": 7.03, "asymmetry": 0.84}, "F2": {"Vzz_1e21_V_per_m2": 8.94, "asymmetry": 0.65}, "F3": {"Vzz_1e21_V_per_m2": 11.3, "asymmetry": 0.52}}}, "ground_state": {"method": "r²SCAN+U", "program": "dft", "energy_above_hull_meV_per_atom": 68, "magnetic_order": "antiferromagnetic"}, "notes_on_the_results": {"notes": ["In 10²¹ V/m², Vzz comes out as −6.6 (asymmetry 0.16) at Pd. That isn't given as a value, since it's what is left of large parts that cancel, on which our codes have disagreed.", "By Löwdin's projections, Cu's d orbitals hold 9.14 electrons, and dxy + dx²−y² − (dxz + dyz)/2 − dz² is +0.79, with z along the axis of Vzz. These counts move charge from anions to cations, so they compare only between sites with like neighbours, and to about 0.03 electron. A positive imbalance makes Vzz more positive, but uneven p orbitals, which aren't counted, often outweigh it.", "Where the asymmetry is near 1, Vzz's sign and axis say little.", "The remaining notes are on the crystal's structure and ground state.", "The electrons with a U may settle in several states, and this is the lowest that a search found in this cell.", "The crystal has moments on Pd, which has no U, and in our tests on such compounds the gap in r²SCAN+U was typically a third of HSE06's."]}, "run_times": {"this_property": ["r²SCAN+U single point with electric field gradients (18 atoms, 192 k-points, spin-polarised): 36 s on 16 vCPUs (AMD EPYC).", "r²SCAN+U single point (18 atoms, 192 k-points, spin-polarised): 54 s on 16 vCPUs (AMD EPYC).", "Together these used 24 vCPU-minutes."]}}